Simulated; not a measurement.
{"formula": "YScNpO6", "space_group": "P-31c", "property": "magnetic ground state among collinear orders", "method": {"name": "r²SCAN", "program": "dft", "known_error": "On compounds of Ce, Yb and the actinides in our tests, it told rightly whether a magnet has a net moment or is an antiferromagnet in 29 of 41, and gave moments to 30 of 43 that have no magnetic order."}, "notes": ["The moments are spins alone, and a site's is that within a sphere whose radius is about 0.4 of its atom's shortest bond.", "The values with spin–orbit coupling rest on a further run, with no atom moved and the spins started along c. All the others leave it out. A small change in an actinide's spin doesn't show that the coupling matters little.", "A partly filled 5f shell has several states in r²SCAN, and a calculation can end in one that is up to 0.1 eV per atom above the lowest, with another gap and another ranking of the magnetic orders.", "The moments on neptunium are the spins alone, without the orbital moment, which opposes the spin and is usually as large or larger. The real moments on neptunium, and their order, may be quite different, or they may vanish.", "r²SCAN puts the filled 5f levels of neptunium too high and the empty ones too low, so the real gap may be much wider than r²SCAN's, as it was by 1.5 to 2 eV in our tests of three dioxides.", "With spin–orbit coupling a gap in r²SCAN is usually too narrow, so it needn't be nearer the real one than the gap without."], "caution": "Some of these results are doubtful; see the notes after them.", "values": {"magnetic_order": "ferromagnetic", "kind_of_order_is_decided_in_this_method": false, "net_moment_μB_per_formula_unit": 1.0, "magnetisation_T": 0.094, "site_moments_μB": {"Np": 1.01, "O": -0.04}, "with_spin_orbit": {"sizes_of_spin_moments_μB": {"Np": 0.93}, "net_spin_moment_μB_per_formula_unit": 0.94}, "without_it_on_the_same_k_points": {"sizes_of_spin_moments_μB": {"Np": 1.01}, "net_spin_moment_μB_per_formula_unit": 1.0}, "list_of_orders": [{"order": "parallel spins", "energy_meV_per_magnetic_atom": 0}, {"order": "spins opposed in none of the Np–Np pairs at 5.49 Å and half at 5.70 Å", "energy_meV_per_magnetic_atom": 0.1}, {"order": "spins opposed in none of the Np–Np pairs at 5.49 Å and all at 5.70 Å", "energy_meV_per_magnetic_atom": 0.2}, {"order": "spins opposed in 2/3 of the Np–Np pairs at 5.49 Å and 1/3 at 5.70 Å", "energy_meV_per_magnetic_atom": 0.5}]}, "structure": {"cell": {"a": 5.489, "c": 9.483}, "sites": [["Y", "2b", 0, 0, 0], ["Sc", "2c", "1/3", "2/3", 0.25], ["Np", "2d", "2/3", "1/3", 0.25], ["O", "12i", 0.0067, 0.353, 0.6362]], "relaxed_in": "r²SCAN", "starting_structure": "a calculated one from the Alexandria database"}, "ground_state": {"method": "r²SCAN", "program": "dft", "energy_above_hull_meV_per_atom": 32}, "notes_on_the_results": {"notes": ["By their coarse meshes of k-points, the list's energies can be several meV off.", "The lowest orders that were compared lie within 1 meV per magnetic atom of each other, so in this method the crystal would order only below about 10 K, if at all, unless other pairs of spins couple more strongly.", "The magnetic order is undecided, since the lowest states are too close to rank with confidence. One of them has opposed spins and no net moment, and the values are for another.", "This is the lowest state found from seven collinear starts. The list's distances and energies, per Np, are from rougher runs with fewer k-points, on the structure relaxed from parallel spins. The list leaves out further states, from +0.6 up."]}}